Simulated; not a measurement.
{"formula": "Co3Ga", "space_group": "I4/mmm", "property": "electric field gradients and quadrupole couplings", "method": {"name": "r²SCAN", "program": "dft", "known_error": "In our tests on 74 crystals, none a known magnet or with a U, 83 quadrupole couplings lay typically 10% from the measured ones, but small ones can be far off, and in four salts with nearly degenerate d orbitals Fe's Mössbauer splittings were mostly 1.6 to 3 times too large."}, "notes": ["The gradients are those of the magnetic state, whose order, uneven filling of the orbitals or slight distortion can give a site a gradient or an asymmetry that the structure's symmetry forbids.", "The remaining notes are on the crystal's structure and ground state.", "r²SCAN puts the magnetic metals Cr, Fe and Co too low in energy beside many of their compounds, so one that has been made can seem unstable, most of all where that element is among its competing phases.", "r²SCAN can give a metal moments that are too large, or that the real one lacks, and can choose the wrong order."], "caution": "Some of these results are doubtful; see the notes after them.", "structure": {"cell": {"a": 3.628, "c": 7.035}, "sites": [["Co", "2a", 0, 0, 0], ["Co", "4d", 0, 0.5, 0.25], ["Ga", "2b", 0, 0, 0.5]], "relaxed_in": "r²SCAN", "starting_structure": "a calculated one from the Alexandria database"}, "values": {"sites": null}, "ground_state": {"method": "r²SCAN", "program": "dft", "energy_above_hull_meV_per_atom": 49, "magnetic_order": "ferromagnetic"}, "notes_on_the_results": {"notes": ["The gradients are for atoms at rest. Vzz is the tensor's principal value of largest size, in 10²¹ V/m², and η its asymmetry. C_Q is the size of eQVzz/h, for ⁶⁹Ga, which has spin 3/2 and Q = +171 mb (Stone, IAEA, INDC(NDS)-0833, 2021). A site's number counts its element's sites in the structure's order. None is given as a value, since a gradient at Ga didn't settle.", "The gradient at Ga didn't settle, since its Vzz of about −0.21 changes by 0.32 on a coarser mesh of k-points.", "Vzz at other sites: Co1 +4.85, Co2 −1.13. Vzz at Co2 is unsure, since it changes much with the k-points.", "At another element's site that isn't called unsure, a coarser mesh of k-points may change the gradient by up to a quarter, or by 0.04 × 10²¹ V/m² where it is small.", "The remaining notes are on the crystal's structure and ground state.", "Another structure of this formula, one built by analogy with a form of Fe₃Ga, in space group Fm-3m, lies 38 meV per atom below the crystal."]}, "run_times": {"this_property": ["r²SCAN single point with electric field gradients, 2 runs (4 atoms, spin-polarised): 63 s (8,192 k-points) and 2.0 min (21,296 k-points) on 16 vCPUs (AMD EPYC)."]}}